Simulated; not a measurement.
{"formula": "Nb0.25Mo0.75Pt", "space_group": "Pmma", "property": "random alloy", "of": {"alloy": "Nb1-xMoxPt", "x": 0.75}, "method": {"name": "r²SCAN on a special quasirandom cell of 64 atoms, at 0 K and without the entropy of mixing", "program": "The DFT code, and icet 4.0 for the arrangement", "known_error": "We have no test on such alloys, and in our tests on eight alloys of two metals, the mixing energy missed the measured or fitted one by 17 meV per atom on average, and by 48 in Cu–Au."}, "notes": ["The cell's spins were started in the antiferromagnetic order that was found for NbPt. No other start was tried, so a lower state may exist, and a real alloy's spins may be disordered. The mixing energy is taken from each end member's own lowest state, which for MoPt has no moments.", "The distances are means over each shared site's 12 nearest atoms.", "The formation energy is relative to bcc Mo, bcc Nb and fcc Pt."], "values": {"mixing_energy_meV_per_atom": -11.2, "interaction_parameter_eV_per_shared_site": -0.119, "formation_energy_eV_per_atom": -0.445, "net_spin_moment_μB_per_atom": 0.0, "density_g_per_cm3": 15.67, "volume_Å3_per_atom": 15.38, "volume_above_vegards_law_percent": -0.2, "mean_nearest_neighbour_distances_Å": {"Nb–Nb": 2.87, "Nb–Mo": 2.79, "Nb–Pt": 2.81, "Mo–Mo": 2.75, "Mo–Pt": 2.8}}, "structure": {"cell": {"a": 4.508, "b": 2.745, "c": 4.972}, "sites": [[{"Nb": 0.25, "Mo": 0.75}, "2e", 0.25, 0, 0.166], ["Pt", "2f", 0.25, 0.5, 0.6658]], "relaxed_in": "r²SCAN", "starting_structure": "one between the relaxed NbPt and MoPt, both begun in the structure of NbPt, which is a calculated one from the Materials Project"}, "ground_state": {"method": "r²SCAN", "program": "dft", "energy_above_hull_meV_per_atom": 18}, "notes_on_the_results": {"notes": ["Among measured and predicted phases the hull is of MoPt (Pmma), NbPt2 (Immm) and Mo, and lies 29 meV per atom below the end members in this structure, from which the mixing energy is taken.", "The mixing energy takes the end members on the cell's own k-points, and would be −11.1 meV per atom with them on their usual meshes. In our tests on small cells of metals, the k-points left errors of up to 4 meV per atom in the mixing energy.", "The cell ended with next to no moment.", "The structure is the supercell's average, in NbPt's symmetry, and the atoms lie up to 0.08 Å from its sites. A learned potential took the relaxation's first steps, and DFT finished it."]}, "run_times": {"this_property": ["r²SCAN single point, 14 runs: from 6 s (4 atoms, 144 k-points, spin-polarised) to 49 s (8 atoms, 1,512 k-points, spin-polarised) on 4 vCPUs, summing to 4.4 min.", "r²SCAN single point, 4 runs (8 atoms, spin-polarised, light settings): from 10 s to 19 s (both of those: 360 k-points) on 16 vCPUs (AMD EPYC), summing to 52 s.", "r²SCAN relaxation, 4 runs: from 6 s (4 atoms, 600 k-points, spin-polarised, 5 steps) to 31 s (4 atoms, 3,060 k-points, spin-polarised, 5 steps) on 16 vCPUs, summing to 81 s.", "r²SCAN relaxation, 3 runs: from 11 s (4 atoms, 600 k-points, 5 steps) to 38 s (8 atoms, 300 k-points, spin-polarised, 5 steps) on 4 vCPUs, summing to 72 s.", "r²SCAN relaxation (4 atoms, 3,024 k-points, spin-polarised, 5 steps): 5 s on one H100 GPU.", "r²SCAN single point with band energies (8 atoms, 1,512 k-points, bands at 294 k-points, spin-polarised): 98 s on 4 vCPUs (Intel Xeon Platinum 8375C).", "r²SCAN single point with density of states (8 atoms, 192 k-points, 1,536-point k-mesh for the density of states, spin-polarised): 4 s on one H100 GPU.", "r²SCAN+SOC single point with density of states (8 atoms, 192 k-points, 1,536-point k-mesh for the density of states): 16 s on one H100 GPU.", "The learned potential PET-MAD, first guess at the structure, which DFT may not use (4 atoms): 9 s on 4 vCPUs (Intel Xeon).", "r²SCAN single point, 12 runs: from 9 s (4 atoms, 144 k-points, spin-polarised) to 66 s (4 atoms, 1,920 k-points) on 4 vCPUs (Intel Xeon), summing to 4.6 min.", "r²SCAN single point, 2 runs: 63 s (8 atoms, 960 k-points, spin-polarised) and 3.1 min (64 atoms, 120 k-points) on 16 vCPUs.", "r²SCAN relaxation (4 atoms, 600 k-points, 5 steps): 17 s on 4 vCPUs (Intel Xeon).", "r²SCAN relaxation (4 atoms, 3,520 k-points, 6 steps): 17 s on 16 vCPUs (Intel Xeon).", "r²SCAN relaxation, 2 runs (64 atoms, 4×4×4 k-mesh, spin-polarised, 6 steps): 14 min each on 32 vCPUs (Intel Xeon).", "r²SCAN single point with band energies (4 atoms, 672 k-points, bands at 558 k-points): 20 s on 4 vCPUs (Intel Xeon).", "The learned potential PET-OMat, relaxations of the shaken end members, with the choice of their supercell (64 atoms): 19 s on 4 vCPUs (Intel Xeon).", "icet and the learned potential PET-OMat, search for a special quasirandom structure, and its relaxation to start DFT from (64 atoms): 23 s on 4 vCPUs (Intel Xeon).", "Together these used 18 vCPU-hours and 25 s of an H100.", "Of these, the runs added for a random alloy's supercell (methods run: r²SCAN, a learned potential) used 18 vCPU-hours and 5 s of an H100.", "A calculation may also rest on runs that weren't added for it.", "Its runs, timed or not, include those on its pure end members."]}}